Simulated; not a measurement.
{"formula": "FeRhIr", "space_group": "P3m1", "property": "band gap", "method": {"name": "HSE06, without phonons or spin–orbit coupling", "program": "dft", "known_error": "In our tests HSE06 closed several narrow gaps, of up to 0.3 eV, and an optical one of 0.75 eV. A zero can also be false where the real crystal has a lower symmetry."}, "notes": ["The remaining notes are on the crystal's structure and ground state.", "r²SCAN puts the magnetic metals Cr, Fe and Co too low in energy beside many of their compounds, so one that has been made can seem unstable, most of all where that element is among its competing phases.", "r²SCAN can give a metal moments that are too large, or that the real one lacks, and can choose the wrong order."], "values": {"band_gap_eV": 0.0}, "structure": {"cell": {"a": 2.695, "c": 6.45}, "sites": [["Fe", "1a", 0, 0, 0], ["Rh", "1b", "1/3", "2/3", 0.3213], ["Ir", "1c", "2/3", "1/3", 0.6776]], "relaxed_in": "r²SCAN", "starting_structure": "a calculated one from the Alexandria database"}, "ground_state": {"method": "r²SCAN", "program": "dft", "energy_above_hull_meV_per_atom": 108, "band_gap_eV": 0.0, "band_gap_with_spin_orbit_eV": 0.0, "magnetic_order": "antiferromagnetic"}, "run_times": {"this_property": ["HSE06 single point with band energies (6 atoms, 225 k-points, bands at 9 k-points, spin-polarised): 60 s on 16 vCPUs (AMD EPYC).", "HSE06 single point (6 atoms, 225 k-points, spin-polarised): 17 s on 16 vCPUs (AMD EPYC).", "Together these used 21 vCPU-minutes."]}}